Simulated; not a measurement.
{"formula": "LaPt2B", "space_group": "P6_222", "property": "thermal expansion", "method": {"name": "the quasi-harmonic approximation to first order (Grüneisen's relation), by finite displacements in r²SCAN", "program": "The DFT code for the forces and stresses, with our own scripts for the phonons and their sums", "known_error": "In our test of r²SCAN on 24 metals, mostly elements, the mean coefficient near 300 K was typically 10% from the measured one, and nine in ten were within 27%, while along an axis r²SCAN and PBEsol differed by up to 7 × 10⁻⁶/K in seven metals, and by 17 in a layered one."}, "notes": ["The phonons are frozen waves at 2 special wavevectors, in supercells of up to 48 atoms, with the crystal pulled and pushed by up to 0.8%.", "The modes and the stiffness are kept as at 0 K, so above 300 K a real crystal's coefficient usually rises further than these do.", "The full quasi-harmonic approximation, which lets the crystal soften as it swells, is no surer than the first order. Here the full approximation takes each frequency as a straight line in the strain. In our test on seven cubic crystals, a fifth to a third of its rise over the first-order value came from that simplification.", "The listed modes are at the volume of 0 K, and their Grüneisen parameters are for pressure from all sides. A single mode's is less sure than a group's, above all at a low frequency.", "In a metal the axes are much less sure than their mean.", "Left out are defects, melting and other changes of phase, and any anharmonicity beyond the modes' shift with strain.", "A mean coefficient is over the directions, and at one temperature unless a range is named. The bulk moduli are Reuss's bound. Those at 0 and 300 K are the static lattice's at those temperatures' volumes, so they have only the softening that comes from swelling. The modes are grouped by frequency, and their Grüneisen parameters are weighted by heat capacity. Those, the thermal pressures and any compliances are at the volume of 0 K with zero-point motion, and the mean coefficient is the thermal pressure over three times the modulus there.", "Wavevectors q are in the reciprocal axes of the conventional cell.", "The values leave out spin–orbit coupling."], "values": {"mean_linear_expansion_at_300_K_1e-6_per_K": 9.4, "expansion_by_axis_at_300_K_1e-6_per_K": {"a": 10.2, "b": 10.2, "c": 8.0}, "thermal_pressure_by_axis_at_300_K_MPa_per_K": {"a": 4.0, "b": 4.0, "c": 3.4}, "compliances_at_0_K_per_TPa": {"S11 + S12": 6.5, "S13": -4.72, "S33": 13.5}, "mean_linear_expansion_by_temperature_1e-6_per_K": {"100 K": 7.5, "200 K": 8.9, "300 K": 9.4, "400 K": 9.7, "500 K": 9.8, "700 K": 10.0, "1000 K": 10.0, "1300 K": 10.0}, "mean_linear_expansion_from_300_to_1000_K_1e-6_per_K": 9.9, "fully_quasi_harmonic_expansion_at_300_K_1e-6_per_K": 10.3, "electrons_part_of_expansion_1e-6_per_K": -0.1, "mean_gruneisen_parameter_at_300_K": 1.77, "mean_frequency_by_third_of_the_modes_cm-1": {"lowest": 65, "middle": 112, "highest": 415}, "gruneisen_parameter_by_third_of_the_modes": {"lowest": 2.1, "middle": 1.8, "highest": 1.3}, "part_of_mean_expansion_by_third_of_the_modes_1e-6_per_K": {"lowest": 4.2, "middle": 3.5, "highest": 1.8}, "thermal_pressure_at_300_K_MPa_per_K": 3.7, "zero_point_swelling_percent_of_volume": 0.34, "volume_at_300_K_Å3_per_atom": 17.93, "density_at_300_K_g_per_cm3": 12.5, "static_bulk_modulus_GPa": 134, "bulk_modulus_at_0_K_GPa": 131, "bulk_modulus_at_300_K_GPa": 126, "heat_capacity_at_constant_pressure_at_300_K_J_per_K_mol_atoms": 22.8, "specific_heat_at_300_K_J_per_g_K": 0.169, "electrons_part_of_heat_capacity_J_per_K_mol_atoms": 0.2, "calculated_wavevectors": [{"at": "q = (0, 0, 1/4)", "percent_of_zone": 25.0, "modes_as_cm-1_and_gruneisen_parameter": [[15, 0.1], [19, 2.1], [35, 3.0], [36, -0.2], [57, 2.5], [63, 1.2], [68, 5.5], [72, 4.7], [81, 0.7], [81, 0.7], [82, 1.7], [96, 1.6], [97, 2.0], [103, 1.3], [105, 1.4], [107, 2.7], [107, 1.4], [110, 2.8], [114, 2.4], [115, 1.1], [117, 2.0], [121, 1.6], [126, 1.2], [127, 2.9], [128, 1.9], [131, 1.7], [149, 2.0], [396, 0.69], [412, 0.72], [422, 0.84], [502, 1.11], [529, 0.81], [546, 0.63], [569, 1.84], [584, 1.57], [616, 1.27]]}, {"at": "q = (1/2, 0, 1/4)", "percent_of_zone": 75.0, "modes_as_cm-1_and_gruneisen_parameter": [[38, 8.3], [48, 0.3], [53, 0.0], [59, 1.9], [65, 0.9], [65, 5.3], [69, 0.8], [76, 2.9], [80, 1.9], [81, 0.9], [83, 1.5], [84, 1.4], [94, 2.6], [97, 1.9], [100, 0.8], [101, 2.0], [103, 1.8], [110, 1.2], [114, 1.5], [117, 1.6], [121, 2.2], [128, 2.3], [130, 2.0], [138, 1.4], [139, 2.2], [143, 1.8], [147, 2.1], [396, 0.63], [401, 0.65], [401, 0.66], [507, 1.08], [516, 1.01], [531, 0.8], [581, 1.61], [594, 1.41], [612, 1.33]]}]}, "measured": ["Measured: volume 17.38 Å³/atom (diffraction)."], "structure": {"cell": {"a": 5.553, "c": 7.978}, "sites": [["La", "3c", 0.5, 0, 0], ["Pt", "6i", 0.1544, 0.3088, 0], ["B", "3d", 0.5, 0, 0.5]], "relaxed_in": "r²SCAN", "starting_structure": "a measured one from the Crystallography Open Database"}, "ground_state": {"method": "r²SCAN", "program": "dft", "energy_above_hull_meV_per_atom": 0, "magnetic_order": "none"}, "notes_on_the_results": {"notes": ["As a check, a set that samples the zone more coarsely (one special wavevector, in a supercell of 24 atoms) gives a mean coefficient of 9.9 × 10⁻⁶/K and a mean Grüneisen parameter of 1.86, both at 300 K. Along an axis the two sets' coefficients differ by up to 2.1 × 10⁻⁶/K. Both sets were chosen by the learned potential PET-MAD, which gives 9.5 × 10⁻⁶/K for the mean coefficient at 300 K, on a structure that the potential relaxed and DFT didn't.", "In the coarser set of wavevectors, the Grüneisen parameters of the groups of modes differ by up to 0.23, and their mean frequencies by up to 3%.", "Modes with a negative Grüneisen parameter cancel under 1% of what the rest adds to the mean coefficient. In the coarser set that share is 1%.", "In DFT the crystal has no imaginary mode at the wavevectors that were calculated for these numbers, near the volume that zero-point motion gives it. The electrons are smeared by 0.25 eV, which can hide an instability that comes from states near the Fermi level. The crystal is stable throughout the zone in the learned potential PET-MAD, on a structure that the potential relaxed and DFT didn't. But in the learned potential PET-OMat, which relaxes the structure in place of DFT, the crystal has an imaginary mode of 18i cm⁻¹ at rest or under a slight strain. None of the distortions that DFT tried, which a separate search in learned potentials chose and which were frozen in with nothing relaxed, lowers its energy by as much as 0.3 meV per atom. If it has a very soft mode after all, so few wavevectors miss what that adds.", "A separate calculation of its harmonic spectrum, by frozen waves, found no imaginary mode at its own wavevectors."]}, "run_times": {"this_property": ["The learned potential PET-MAD, relaxation, and quasi-harmonic phonons in supercells (12-atom unit cell): 1.7 min on 4 vCPUs (AMD EPYC).", "The learned potential PET-OMat, relaxation, and quasi-harmonic phonons in supercells (12-atom unit cell): 82 s on 4 vCPUs (AMD EPYC).", "The learned potential PET-MAD, search for soft phonons and shears in small supercells, with nothing relaxed (12-atom unit cell, 4 irreducible q-points): 33 s on 4 vCPUs (AMD EPYC).", "The learned potential PET-OMat, search for soft phonons and shears in small supercells, with nothing relaxed (12-atom unit cell, 4 irreducible q-points): 27 s on 4 vCPUs (AMD EPYC).", "r²SCAN single point, 107 runs: from 12 s (24 atoms, 324 k-points) to 2.4 min (48 atoms, 36 k-points) on 16 vCPUs, summing to 1.7 h.", "r²SCAN single point, 12 runs (12 atoms, 384 k-points): 19 to 46 s each on 4 vCPUs, summing to 6.1 min.", "Together these used 29 vCPU-hours."]}}